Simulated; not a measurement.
{"formula": "LaCrMoO6", "space_group": "P-31c", "property": "magnetic ground state among collinear orders", "method": {"name": "r²SCAN+U (U = 1 eV on Cr and 2.7 eV on Mo)", "program": "dft", "known_error": "On oxides and halides with a U in our tests, it told rightly whether a magnet has a net moment or is an antiferromagnet in 158 of 184, missed measured ordered moments by 0.3 μB on average, and gave an order to 10 of 11 that really have none. Its competing phases and elements may have used one too. Put on one zero, their energies agreed within 0.13 meV per atom in nine of ten, but about one magnetic run in fifty ended in another state."}, "notes": ["The moments are spins alone, and a site's is that within a sphere whose radius is about 0.4 of its atom's shortest bond.", "In our tests on oxides, the gap in r²SCAN with a U missed measured ones by 0.5 eV on average, and was about as often too wide as too narrow."], "caution": "Some of these results are doubtful; see the notes after them.", "values": {"magnetic_order": "ferromagnetic", "kind_of_order_is_decided_in_this_method": false, "net_moment_μB_per_formula_unit": 3.0, "magnetisation_T": 0.3, "site_moments_μB": {"Cr": 2.4, "Mo": 0.09}, "list_of_orders": [{"order": "parallel spins", "energy_meV_per_magnetic_atom": 0}, {"order": "spins opposed in none of the Cr–Cr pairs at 5.15 Å and half at 5.95 Å", "energy_meV_per_magnetic_atom": 0.2}, {"order": "spins opposed in none of the Cr–Cr pairs at 5.15 Å and all at 5.95 Å", "energy_meV_per_magnetic_atom": 0.4}, {"order": "spins opposed in 2/3 of the Cr–Cr pairs at 5.15 Å and 1/3 at 5.95 Å", "energy_meV_per_magnetic_atom": 6.8}]}, "structure": {"cell": {"a": 5.152, "c": 10.308}, "sites": [["La", "2b", 0, 0, 0], ["Cr", "2c", "1/3", "2/3", 0.25], ["Mo", "2d", "2/3", "1/3", 0.25], ["O", "12i", 0.0083, 0.3792, 0.6456]], "relaxed_in": "r²SCAN+U (U = 1 eV on Cr and 2.7 eV on Mo)", "starting_structure": "a calculated one from the Open Quantum Materials Database"}, "ground_state": {"method": "r²SCAN+U", "program": "dft", "energy_above_hull_meV_per_atom": 51}, "notes_on_the_results": {"notes": ["By their coarse meshes of k-points, the list's energies can be several meV off.", "The magnetic order is undecided, since the lowest states are too close to rank with confidence. One of them has opposed spins and no net moment, and the values are for another.", "This is the lowest state found from seven collinear starts. The list's distances and energies, per Cr, are from rougher runs with fewer k-points, on the structure relaxed from parallel spins. The gap depends on the order: in r²SCAN+U and on the same k-points, another state, with opposed spins and no net moment, has a gap that is 0.13 eV wider. The list leaves out further states, from +6.8 up."]}}